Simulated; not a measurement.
{"formula": "Ag2PO4", "space_group": "I4/mmm", "property": "orbital make-up of the electronic states", "method": {"name": "r²SCAN, with Löwdin's projections of the states", "program": "our DFT code", "known_error": "In our tests on 61 crystals, our DFT code and VASP agreed within 0.05 eV on a centre and 1 point on a share nine times in ten, but another choice of orbitals often changes a share by 10 to 60% of itself, and typically moves a centre by 0.1 eV, or by 0.3 for an early metal's d and 0.7 for a metal's p."}, "notes": ["Our DFT code projects the states on free atoms' orbitals, made orthogonal by Löwdin's method, and our own script averages over energy, so counts and shares are approximate.", "A shell's centre is the mean energy of the middle 80% of its filled states, over all its element's atoms, and its marks are the means around their 10% and 90% points. Its count includes its share of the bonds, so a formally empty shell has one too.", "What a shell has below the lowest energy that is counted, as in the 2s bands of N, O and F, is left out, so its count can be short.", "Energies are from the Fermi level, and states are counted down to −12 eV. A shell may have gaps between its marks, so its centre is a mean and needn't be a level. Weight in a distant band can pull a mark far out, and the centre too.", "Densities of states are of both spins, and are converged to about 5%, except beside narrow peaks and in dips. Those at the Fermi level are averaged over about 0.1 eV, so beside a steep edge they take in its tail.", "The rest of the states lies in shells that aren't named, such as most elements' outer s, or in no orbital, as between the atoms. Most metals' empty p shells aren't projected on, so their neighbours' counts and shares take in part of that weight.", "The remaining notes are on the crystal's structure and ground state.", "Without a U, r²SCAN can turn an insulating oxide or halide with moments into a metal.", "r²SCAN can give a metal moments that are too large, or that the real one lacks, and can choose the wrong order."], "caution": "The crystal's structure or ground state is in some doubt; see the notes after the results.", "structure": {"cell": {"a": 7.297, "c": 8.998}, "sites": [["Ag", "8h", 0.2112, 0.2112, 0], ["P", "4d", 0, 0.5, 0.25], ["O", "16n", 0, 0.323, 0.1566]], "relaxed_in": "r²SCAN", "starting_structure": "a calculated one from the Alexandria database"}, "values": {"filled_shells": {"Ag 4d": {"electrons_per_atom": 9.7, "centre_eV": -2.72, "lower_mark_eV": -4.7, "upper_mark_eV": -1.3}, "P 3p": {"electrons_per_atom": 1.0, "centre_eV": -5.95, "lower_mark_eV": -7.1, "upper_mark_eV": -2.8}, "O 2p": {"electrons_per_atom": 5.0, "centre_eV": -3.95, "lower_mark_eV": -7.3, "upper_mark_eV": -1.2}}, "states_at_the_fermi_level_per_eV_per_atom": 0.38, "mean_states_per_eV_per_atom_in_ranges_from_the_fermi_level": {"−1.5 to 0 eV": 0.47, "−0.3 to 0 eV": 0.44, "0 to 0.3 eV": 0.3, "0 to 1.5 eV": 0.095}, "shares_at_the_fermi_level_percent": {"O 2p": 50, "Ag 4d": 46, "P 3p": 1, "the rest": 4}, "states_at_the_fermi_level_per_eV_per_atom_of_its_element": {"Ag 4d": 0.6, "P 3p": 0.016, "O 2p": 0.33}}, "ground_state": {"method": "r²SCAN", "program": "our DFT code", "energy_above_hull_meV_per_atom": 114, "magnetic_order": "ferromagnetic", "kind_of_order_is_decided_in_this_method": false}, "notes_on_the_results": {"notes": ["Within 1.5 eV of the Fermi level the density of states, per eV and atom and averaged over about 0.1 eV, is highest (0.89) at the lower end of that range. Within 1.5 eV of the Fermi level it is lowest (0.000) at +1.40 eV.", "The remaining notes are on the crystal's structure and ground state.", "The crystal lies 114 meV per atom above another structure of this formula, one built by analogy with a form of Ag₂SO₄, in space group Fddd.", "The magnetic order is undecided, since the lowest states are too close to rank with confidence."]}, "run_times": {"this_property": ["Our DFT code, r²SCAN single point with density of states (14 atoms, 7×7×7 k-mesh, 13×13×13 k-mesh for the density of states, spin-polarised): 36 s on 16 vCPUs (AMD EPYC)."]}}